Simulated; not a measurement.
{"formula": "BaGaSb", "space_group": "P3m1", "property": "band gap under pressure", "method": {"name": "r²SCAN+rVV10, from cells of slightly less and more volume with the shape and atoms relaxed, at 0 K", "program": "dft", "known_error": "In our tests of r²SCAN on nine mostly stiff crystals without moments, the gap's dE/d ln V was on average 1.0 eV from the measured one and its dE/dP 7 meV per GPa, though a soft crystal's error per GPa can be many times that."}, "notes": ["The slopes leave out spin–orbit coupling, which can change them."], "caution": "Some of these results are doubtful; see the notes after them.", "structure": {"cell": {"a": 4.557, "c": 5.302}, "sites": [["Ba", "1a", 0, 0, 0], ["Ga", "1b", "1/3", "2/3", 0.3628], ["Sb", "1c", "2/3", "1/3", 0.5585]], "relaxed_in": "r²SCAN+rVV10", "starting_structure": "a calculated one from the Alexandria database"}, "values": {"gap_slope_with_pressure_meV_per_GPa": -13.5, "gap_slope_with_log_volume_eV": 0.54, "least_direct_gap_slope_with_log_volume_eV": 0.66, "hydrostatic_bulk_modulus_GPa": 39.6}, "ground_state": {"method": "r²SCAN+rVV10", "program": "dft", "energy_above_hull_meV_per_atom": 60, "band_gap_eV": 0.28, "band_gap_with_spin_orbit_eV": 0.21, "magnetic_order": "none"}, "notes_on_the_results": {"notes": ["With 1% less and more volume (steps of 0.01 in ln V), and the shape and atoms relaxed, the pressure changes by +0.40 and −0.39 GPa, which is a bulk modulus of 39.6 GPa. Each 1% of volume changes a by 0.31% and c by 0.39%.", "The r²SCAN+rVV10 gap changes by −5 meV when squeezed and by +6 meV when stretched, so dE/d ln V is 0.54 eV and dE/dP is −13.5 meV per GPa.", "The least direct gap changes by −6 meV when squeezed and by +7 meV when stretched, so its dE/d ln V is 0.66 eV and its dE/dP is −16.7 meV per GPa.", "A slope of under 1 eV in the volume is within the method's error, so even its sign is unsure.", "The remaining notes are on the crystal's structure and ground state.", "In r²SCAN+rVV10, a gap as narrow as this crystal's is often half the real one, or less."]}, "run_times": {"this_property": ["r²SCAN+rVV10 relaxation in a fixed cell, 5 runs (3 atoms, 448 k-points): from 6 s (1 step) to 13 s (4 steps) on 4 vCPUs (AMD EPYC), summing to 50 s.", "r²SCAN+rVV10 single point with band energies, 3 runs (3 atoms, 288 k-points, bands at 134 k-points): 10 to 12 s each on 4 vCPUs (AMD EPYC), summing to 34 s.", "Together these used 5.6 vCPU-minutes."]}}